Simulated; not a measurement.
{"formula": "BaAg2NpBr8", "space_group": "P-1", "property": "Mössbauer parameters", "of": {"nucleus": "237Np"}, "method": {"name": "r²SCAN", "program": "dft", "known_error": "In our tests its isomer shifts missed 6 measured ones by 6 mm/s on average, of a range of 92."}, "notes": ["The parameters are for atoms at rest. They are calculated with harder PAW data than usual. Velocities are for the γ ray of 59.54 keV. They are calculated without the U, on the structure and in the magnetic order that r²SCAN+U gave. The coupling is eQVzz, for the ground level's tabulated quadrupole moment Q of +3886 mb (Stone, IAEA, INDC(NDS)-0833, 2021).", "The isomer shift is against NpAl₂, from the density at the nucleus by a straight line that is fitted to the measured shifts of 6 sites. So few sites, of which only one is in a metal, make the known error itself unsure. The one of Np(VI) was missed by 16 mm/s when it was left out of the fit. We haven't compared this nucleus's calculated couplings with measured ones.", "Spin–orbit coupling is left out, which can move the gradients at and beside Np. In our tests it moved some heavy elements' by next to nothing, and Bi's in Bi₂Se₃ by over half.", "The gradients are those of the magnetic state, whose order, uneven filling of the orbitals or slight distortion can give a site a gradient or an asymmetry that the structure's symmetry forbids.", "The remaining notes are on the crystal's structure and ground state.", "The ground state's moments on neptunium are the spins alone, without the orbital moments that spin–orbit coupling brings. The real moments on neptunium, and their order, may be quite different, or they may vanish.", "r²SCAN+U can choose the wrong magnetic order, or give one to a crystal that really has none."], "caution": "The crystal's structure or ground state is in some doubt; see the notes after the results.", "values": {"sites": {"Np": {"isomer_shift_mm_per_s": -1, "quadrupole_coupling_mm_per_s": null}}}, "structure": {"cell": {"a": 6.806, "b": 7.212, "c": 9.354, "alpha": 69.68, "beta": 90.07, "gamma": 79.57}, "sites": [["Ag", "2i", 0.5094, 0.3108, 0.1914], ["Ba", "1a", 0, 0, 0], ["Np", "1b", 0, 0, 0.5], ["Br", "2i", 0.0884, 0.2665, 0.2149], ["Br", "2i", 0.1324, 0.2208, 0.6568], ["Br", "2i", 0.3735, 0.7628, 0.5249], ["Br", "2i", 0.4425, 0.7338, 0.0735]], "relaxed_in": "r²SCAN+U (U = 1 eV on Np)", "starting_structure": "a calculated one from the Alexandria database"}, "ground_state": {"method": "r²SCAN+U", "program": "dft", "energy_above_hull_meV_per_atom": 39, "magnetic_order": "ferromagnetic", "kind_of_order_is_decided_in_this_method": false}, "notes_on_the_results": {"notes": ["At Np the calculation gives a quadrupole coupling eQVzz of −21.43 mm/s, from Vzz = −11.0 at 43° to its shortest bond (to Br) and η = 0.96, with Vzz in 10²¹ V/m².", "No quadrupole coupling is given as a value, since the f shell may be partly filled, and this calculation can't be relied on for which of its orbitals are filled.", "No hyperfine field is given, since at Np it usually comes mostly from the 5f electrons' orbital moment, which needs spin–orbit coupling.", "The remaining notes are on the crystal's structure and ground state.", "The magnetic order is undecided, since the lowest states are too close to rank with confidence.", "The electrons with a U may settle in several states, and this is the lowest that a search found in this cell."]}, "run_times": {"this_property": ["r²SCAN single point (12 atoms, 24 k-points, spin-polarised): 2.3 min on 4 vCPUs (Intel Xeon).", "r²SCAN single point (12 atoms, 100 k-points, spin-polarised): 2.2 min on 16 vCPUs (Intel Xeon).", "r²SCAN single point with electric field gradients (12 atoms, 100 k-points, spin-polarised, 800 eV cutoff): 59 s on 16 vCPUs (AMD EPYC).", "Together these used 61 vCPU-minutes."]}}